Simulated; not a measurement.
{"material": "amorphous Si₇₁Al₁₉La₁₀ oxynitride with 36% N", "family": "silicate glasses and oxynitrides", "design": {"base": "Si", "second": "Al", "second_percent": 19, "third": "La", "third_percent": 10, "fourth": null, "fourth_percent": 0, "nitrogen": 36}, "nominal_atomic_percent": {"Al": 7.39, "La": 3.89, "N": 22.0, "O": 39.12, "Si": 27.6}, "method": "The learned potential PET-MAD-S 1.6 cooled 6 melts of about 101 atoms (starting temperature 3400 to 4200 K) at 75 to 92 K/ps, with its pressure corrected to DFT's, to 45% of their starting temperature, and then to 300 K in a few ps. r²SCAN+rVV10 then relaxed each glass's atoms and volume at 0 K. Springs kept the hot anions from pairing. So fast a quench leaves more disorder than a real glass has, and the composition may really crystallise or unmix. VASP then calculated the cells in r²SCAN+rVV10 at one k-point, without spin. A cell counts as relaxed if no force is over 0.15 eV/Å. A learned potential proposes how the ions follow a strain or a field, and directions in which it slides are pinned. That can leave one cell's modulus a fifth too high. The moduli are Voigt's averages, an upper bound. Neighbours are counted within 1.32 times the cation's usual distance to its three nearest anions, and their means are over the cations. The mean bond length averages each kind of bond's median. The formation energy is from the elements' crystals and molecules, whose runs had their own cutoff and k-meshes, with no correction. ε∞ and the Born charges are plain r²SCAN's. The spectrum is VASP's r²SCAN+U, with a U of 3 eV on La's 4f shell, in Dudarev's form. It is of independent electrons on a 2×2×2 mesh, with the empty bands raised by HSE06's shift from r²SCAN+U's levels. Tauc's line is fitted where α is 30,000 to 200,000 per cm, and no gap is given where it ends well below the cells' lowest transitions. The index is at 633 nm, from ε∞ in a finite field, with that spectrum's dispersion.", "check_against_measurements": {"summary": "Against measurements on dense films and bulk glasses of oxides and oxynitrides, this method's mean error, and its root-mean-square error in a change, were: density 1% low and 5% (45 cases); Young's modulus 18% low and 21% (29 cases); index 1% high and 3% (34 cases); dielectric constant κ 3% low and 37% (76 cases); Tauc gap 13% low and 23% (31 cases, and 1 with no value). Over amorphous materials of all sorts, they were 1% high and 2% for 50 bond lengths, and 1% high and 13% for 53 coordination numbers. No formation energy or thermal conductivity was compared. Those cases had no U on La, so the Tauc gap and the index with it haven't been compared with measurements.", "properties": {"density": {"bar": "met", "least_change_taken_as_resolved": "12%"}, "Young's modulus": {"bar": "missed, with an error in a change of 21% (23% among films), against a bar of 11% and 64% for predicting no change", "least_change_taken_as_resolved": "26%"}, "refractive index": {"bar": "missed, with an error in a change of 4.1% among films, against a bar of 3.5% and 19% for predicting no change", "least_change_taken_as_resolved": "7%"}, "dielectric constant κ": {"bar": "missed, with an error in a change of 37% (45% among films), against a bar of 15% and 90% for predicting no change", "least_change_taken_as_resolved": "45%"}, "Tauc gap": {"bar": "missed, with an error in a change of 23%, against a bar of 9% and 39% for predicting no change", "least_change_taken_as_resolved": "26%"}, "mean bond length": {"bar": "missed, with an error in a change of 2.7% among films, against a bar of 2% and 22% for predicting no change", "least_change_taken_as_resolved": "4%"}, "mean coordination number": {"bar": "missed, with an error in a change of 13% (15% among films), against a bar of 10% and 69% for predicting no change", "least_change_taken_as_resolved": "17%"}}}, "density_g_per_cm3": {"mean": 3.261, "standard_error": 0.019, "cells": 6}, "youngs_modulus_gpa": {"mean": 128.867, "standard_error": 3.893, "cells": 6}, "refractive_index": {"mean": 1.786, "standard_error": 0.005, "cells": 4}, "static_dielectric_constant": {"mean": 8.682, "standard_error": 0.241, "cells": 4}, "tauc_gap_ev": {"mean": 4.987, "standard_error": 0.089, "cells": 4}, "mean_coordination": {"mean": 4.345, "standard_error": 0.031, "cells": 6}, "mean_bond_length_angstrom": {"mean": 1.848, "standard_error": 0.006, "cells": 6}, "formation_energy_ev_per_atom": {"mean": -2.342, "standard_error": 0.009, "cells": 6}, "reuss_lower_bound_on_youngs_modulus_gpa": 120.148, "neighbours": {"Al": {"N": {"number": 1.822, "median_distance_angstrom": 1.877}, "O": {"number": 2.422, "median_distance_angstrom": 1.802}}, "La": {"N": {"number": 2.0, "median_distance_angstrom": 2.585}, "O": {"number": 4.833, "median_distance_angstrom": 2.554}}, "N": {"Al": {"number": 0.617, "median_distance_angstrom": 1.877}, "La": {"number": 0.361, "median_distance_angstrom": 2.585}, "Si": {"number": 2.241, "median_distance_angstrom": 1.719}}, "O": {"Al": {"number": 0.462, "median_distance_angstrom": 1.802}, "La": {"number": 0.492, "median_distance_angstrom": 2.554}, "Si": {"number": 1.559, "median_distance_angstrom": 1.639}}, "Si": {"N": {"number": 1.795, "median_distance_angstrom": 1.719}, "O": {"number": 2.217, "median_distance_angstrom": 1.639}}}, "spectrum": {"note": "Near and below the gap it includes the defect states that so fast a quench leaves.", "photon_energy_ev": [4.0, 4.5, 5.0, 5.5, 6.0, 6.5, 7.0, 7.5, 8.0], "epsilon_2": [0.0, 0.005, 0.036, 0.113, 0.343, 0.625, 0.982, 1.415, 1.899]}, "notes_on_the_results": {"remarks": ["HSE06's highest filled and lowest empty levels at Γ, which may be a defect's, lie 4.68, 4.28, 4.37, 4.37 eV apart in the cells. It puts the six levels on each side of the gap 1.03 eV further apart, on average, than r²SCAN+U does.", "Tauc's line is fitted to the cells' mean r²SCAN+U spectrum of independent electrons, raised by that much, where α is 30,000 to 200,000 cm⁻¹. α first reaches 10,000 cm⁻¹ at 5.35 eV and 100,000 cm⁻¹ at 6.55 eV.", "The cells' own indices are 1.801, 1.779, 1.778, 1.788, and those cells' mean density is 3.253 g/cm³."]}, "run_times": ["melt and quench on the learned potential PET-MAD-S 1.6 (with VASP's single points, to correct its pressure), 6 runs (98 to 103 atoms): 6,303 to 10,923 s each on 4 vCPUs (AMD EPYC).", "r²SCAN+rVV10 relaxation in VASP, 6 runs (98 to 103 atoms): 211 to 683 s each on 16 vCPUs (AMD EPYC, Intel Xeon).", "r²SCAN response to a field in VASP, 4 runs (98 to 103 atoms): 906 to 1,676 s each on 16 vCPUs (AMD EPYC, Intel Xeon).", "r²SCAN+rVV10 force constants in VASP, 4 runs (98 to 103 atoms): 404 to 1,008 s each on 16 vCPUs (AMD EPYC, Intel Xeon).", "r²SCAN+rVV10 elastic constants in VASP, 6 runs (98 to 103 atoms): 736 to 1,356 s each on 16 vCPUs (AMD EPYC, Intel Xeon).", "HSE06 levels in VASP, 4 runs (98 to 103 atoms): 145 to 306 s each on 16 vCPUs (AMD EPYC).", "r²SCAN+U levels in VASP, 4 runs (98 to 103 atoms): 135 to 220 s each on 4 vCPUs (AMD EPYC, Intel Xeon).", "r²SCAN+U optical spectrum in VASP, 4 runs (98 to 103 atoms): 375 to 1,062 s each on 16 vCPUs (AMD EPYC)."]}